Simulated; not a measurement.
{"formula": "Ti3GaC", "space_group": "Pmmm", "property": "plasma frequency and Fermi velocity", "method": {"name": "r²SCAN", "program": "The DFT code and BoltzTraP2 26.3.1", "known_error": "In our tests on 28 metals, its plasma frequencies missed the measured ones by 13% in the median and were mostly too high, most of all in the magnets Fe and FeSn, at 1.7 and 2.6 times the measured."}, "notes": ["BoltzTraP2 interpolated the bands from 13157 irreducible k-points. The sums over the Fermi surface are at 300 K, without spin–orbit coupling. The plasma frequency is Drude's, unscreened. All electrons are taken to have one mean free path λ, which isn't calculated. Correlations that make electrons heavier are left out.", "These are the figures of the magnetic order that is given, and can change much with that order."], "caution": "The crystal's structure or ground state is in some doubt; see the notes after the results.", "values": {"plasma_frequency_eV": 2.91, "rms_fermi_velocity_1e5_m_per_s": 2.9, "resistivity_times_mean_free_path_1e-16_ohm_m2": 18.8, "lowest_plasma_frequency_eV": 2.21, "highest_plasma_frequency_eV": 3.9, "resistivity_times_mean_free_path_along_best_axis_1e-16_ohm_m2": 10.0, "resistivity_times_mean_free_path_along_worst_axis_1e-16_ohm_m2": 37.6}, "structure": {"cell": {"a": 3.058, "b": 4.094, "c": 5.736}, "sites": [["Ti", "1a", 0, 0, 0], ["Ti", "2t", 0.5, 0.5, 0.2517], ["Ga", "1c", 0, 0, 0.5], ["C", "1e", 0, 0.5, 0]], "relaxed_in": "r²SCAN", "starting_structure": "a calculated one from the Alexandria database"}, "ground_state": {"method": "r²SCAN", "program": "dft", "energy_above_hull_meV_per_atom": 112, "magnetic_order": "antiferromagnetic"}, "notes_on_the_results": {"notes": ["The plasma frequency is 3.90 eV along a, 2.30 along c and 2.21 along b, with a root mean square of 2.91. On their own k-mesh, these sums have 0.55 states per eV and atom at the Fermi level.", "The resistivity times λ is 10.0 × 10⁻¹⁶ Ω m² along a, 30.1 along c and 37.6 along b, with a harmonic mean of 18.8.", "The remaining notes are on the crystal's structure and ground state.", "The crystal lies 112 meV per atom above another structure of this formula, one from OQMD in space group Cmcm.", "Only some starts reach its moments, and DFT often gives such a metal moments that the real one lacks, so this one's may not be real."]}, "run_times": {"this_property": ["r²SCAN single point with band energies, 29 runs (10 atoms, 576 k-points, spin-polarised): from 21 s (bands at 97 k-points) to 97 s (bands at 913 k-points) on 16 vCPUs, summing to 26 min.", "BoltzTraP2, band interpolation and Boltzmann transport, 4 runs (10 atoms, 12 bands): from 5 s (615 irreducible k-points) to 17 s (1,707 irreducible k-points) on 4 vCPUs (Intel Xeon), summing to 36 s.", "BoltzTraP2, band interpolation and Boltzmann transport, 2 runs (10 atoms, 12 bands): 65 s (4,565 irreducible k-points) and 11 min (13,157 irreducible k-points) on 32 vCPUs (Intel Xeon).", "Together these used 13 vCPU-hours."]}}